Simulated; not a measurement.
{"title": "On LaF₃(0001), one La atom takes 2 NH₃", "sort": "ligand addition", "process": "A model of a step in thermal atomic layer etching. Materials and reagents are varied systematically, so this pair needn't be a known or workable etch.", "surface": "LaF₃(0001). The reacting atom is one of the top La atoms, chosen for its low coordination. It starts with 9 F as neighbours, of which no F is terminal.", "notation": "Each energy is that of its equation's right side less the left, so it's negative where energy is released. What isn't in square brackets is a gas.", "series": [{"series": "On fluorides and fluorinated surfaces, a metal atom takes 2 NH₃", "what_changes": "the surface", "here": "LaF₃(0001)"}, {"series": "On LaF₃(0001), one La atom takes 2 of a neutral base", "what_changes": "the ligand", "here": "NH₃"}, {"series": "On LaF₃(0001), one La atom takes one NH₃ after another", "what_changes": "their number", "here": 2}], "method": {"slab": "The slab was cut from the crystal, at r²SCAN+rVV10's lattice, as a stoichiometric and nonpolar one whose ending the learned potential PET-MAD chose. Both its sides were relaxed in r²SCAN+rVV10 before its lowest atoms were held. For this record DFT relaxed all but the 24 held atoms of the slab's 108 (La₂₇F₈₁), in a periodic cell of 12.39 by 12.39 Å at 60° (1.33 nm²) that is 30 Å high.", "dft": "Plane-wave PAW DFT in our DFT code, with a cutoff of 570 eV (around which the plane waves fade out), the Γ point alone, Gaussian smearing of 0.02 eV and a dipole correction. Each gas is one molecule in a box, at the same cutoff. Structures were converged on r²SCAN+rVV10's own forces, to 0.03 eV/Å unless a doubt says otherwise, by our optimiser, in which a learned potential only chooses the next point. Each energy is then a single point with a search for lower electronic states, magnetic ones included. The values in HSE06-D3(BJ), rev-vdW-DF2, RPBE and ωB97M-V are such single points on r²SCAN+rVV10's structures, and not those methods' own minima or saddles. RPBE has no dispersion term, so can put a state that dispersion binds, as it does a large adsorbed molecule, far too high.", "search": "Each changed surface was searched with the potential PET-MAD-S 1.6, learned from r²SCAN without spin, with D3(BJ) added, in 144 to 480 relaxations from random starts, short hot dynamics, ligands placed anew and hops of anions. Only forms in which every ligand is whole and bonded to the reacting atom, and no other metal atom has moved by over 1.6 Å, were counted. Those counts include a deeper search, from new starts and with more moves of anions, for the surface with 2 NH₃ on its La atom and the surface without its La atom and 3 F. The vacancy was also searched without the limit on moves, which gained 0.1 eV at most. Molecules' shapes and spins were searched with the learned potential OrbMol-v2. DFT relaxed the lowest one or few of each, and its own lowest is given. A lower form may exist.", "crystal": "The bulk crystal is LaF₃ in the space group P-3c1, relaxed in r²SCAN+rVV10, with a 4×4×3 mesh of k-points."}, "known_errors": ["This sort of step hasn't been checked against measurements on surfaces.", "A search with twice the effort and another seed led DFT to a form of one of the changed surfaces over 0.1 eV lower in 11 of 46 repeated cases (by up to 1.33 eV). Those repeats were made without any deeper search. On halides, slabs with 1.5 to 2.1 times the atoms changed 12 cases' energies by 0.076 eV on average (2.1% of their mean size), and by at most 0.22. VASP, on the same structures and where it found the same total moments, changed 26 cases' energies by 0.035 eV on average (1.3% of their mean size), and by at most 0.18. A finer k-mesh changed 24 cases' energies by 0.007 eV on average (0.2% of their mean size), and by at most 0.08.", "With two or more ligands on the atom, one search alone can miss a far lower form. ", "Molecules and crystals passed our check of the changes between like cases, against measured or tabulated enthalpies, which include the vibrations that these energies lack. r²SCAN+rVV10's mean errors, with their shares of the enthalpies' mean size, were 0.17 eV (5%) for 19 sublimations of halides, 0.10 eV (9%) for 13 gaseous dimers and adducts, 0.31 eV (33%) for 9 gas reactions that each exchange two to four F for Cl (half of it from InF₃ alone) and 0.33 eV (35%) for 4 reactions that form gaseous acetylacetonates. In the first two groups its values mostly lie above the enthalpies. On r²SCAN+rVV10's structures the four shares were 4, 8, 50 and 52% in HSE06-D3(BJ); 11, 10, 39 and 46% in rev-vdW-DF2; 43, 42, 41 and 53% in RPBE; 4, 5, 35 and 24% in ωB97M-V.", "Energies are electronic ones, extrapolated to no smearing, with no zero-point, thermal or entropy terms and no spin–orbit coupling. They hold for this slab and coverage, and the slab's size wasn't varied for this case.", "These are differences between minima. No barrier was calculated, nor any decomposition of the ligands, and each gas is the one written molecule, though some would condense or form larger ones."], "values": [{"quantity": "energy to take up the last ligand", "definition": "[the surface with 1 NH₃ on its La atom] + NH₃ → [the surface with 2 NH₃ on its La atom]", "eV": {"r²SCAN+rVV10": -0.14, "HSE06-D3(BJ)": -0.11, "rev-vdW-DF2": -0.06, "RPBE": 0.48, "ωB97M-V": -0.16}, "agreement": "The 4 methods with dispersion agree on the sign, and span 0.10 eV, or 71% of r²SCAN+rVV10's value. RPBE, without dispersion, has the opposite sign to r²SCAN+rVV10."}, {"quantity": "energy for the atom to leave with its ligands", "definition": "[the surface with 2 NH₃ on its La atom] → [the surface without its La atom and 3 F] + LaF₃(NH₃)₂", "eV": {"r²SCAN+rVV10": 5.62, "HSE06-D3(BJ)": 5.12, "rev-vdW-DF2": 4.56, "RPBE": 1.68, "ωB97M-V": 5.77}, "agreement": "The 4 methods with dispersion agree on the sign, and span 1.21 eV, or 22% of r²SCAN+rVV10's value. RPBE, without dispersion, has the same sign as r²SCAN+rVV10."}, {"quantity": "energy for the atom to leave as its plain halide", "definition": "[the starting surface] → [the surface without its La atom and 3 F] + LaF₃", "eV": {"r²SCAN+rVV10": 6.3, "HSE06-D3(BJ)": 5.88, "rev-vdW-DF2": 5.32, "RPBE": 3.04, "ωB97M-V": 6.5}, "agreement": "The 4 methods with dispersion agree on the sign, and span 1.18 eV, or 19% of r²SCAN+rVV10's value. RPBE, without dispersion, has the same sign as r²SCAN+rVV10."}, {"quantity": "energy of the whole removal from this site", "definition": "[the starting surface] + 2 NH₃ → [the surface without its La atom and 3 F] + LaF₃(NH₃)₂", "eV": {"r²SCAN+rVV10": 4.53, "HSE06-D3(BJ)": 4.11, "rev-vdW-DF2": 3.66, "RPBE": 1.72, "ωB97M-V": 4.68}, "agreement": "The 4 methods with dispersion agree on the sign, and span 1.02 eV, or 23% of r²SCAN+rVV10's value. RPBE, without dispersion, has the same sign as r²SCAN+rVV10."}, {"quantity": "energy of the whole removal from the bulk crystal", "definition": "[one La atom's share of the bulk crystal] + 2 NH₃ → LaF₃(NH₃)₂", "eV": {"r²SCAN+rVV10": 2.8, "HSE06-D3(BJ)": 2.64, "rev-vdW-DF2": 2.27, "RPBE": 1.06, "ωB97M-V": 2.92}, "agreement": "The 4 methods with dispersion agree on the sign, and span 0.65 eV, or 23% of r²SCAN+rVV10's value. RPBE, without dispersion, has the same sign as r²SCAN+rVV10."}], "notes": ["In the search for the surface with 2 NH₃ on its La atom, DFT met a form 0.74 eV lower in which a ligand was no longer bonded to the reacting atom. That form was passed over, so the state may be metastable."], "states": {"about": "All of these are r²SCAN+rVV10's, unless a key names another method. An atom's number is its place in the cell, and a bonded neighbour is any atom within about 1.3 times the sum of the covalent radii. A slab's gap and edges are those of the whole thin slab at its k-points, surface states and underside included, so they aren't the material's own. Where a molecule has no bound empty level, its LUMO is a state of its box. The dipole is the whole cell's, and is positive where its positive end is on top. Numbers differ from state to state. Positions are those of the reacting atom, its ligands and their bonded neighbours, or of the atoms around a vacancy, with the vacuum along +z.", "each": [{"state": "the starting surface", "formula": "La₂₇F₈₁", "bonded_neighbours_Å": {"La27": "9 F at 2.37 to 2.97"}, "bonds_that_tie_it_to_the_surface_Å": {"La27": [2.37, 2.41, 2.42, 2.43, 2.48, 2.49, 2.51, 2.59, 2.97]}, "bader_charges_e": {"La27": 2.39}, "gap_eV": {"r²SCAN+rVV10": 6.93, "HSE06-D3(BJ)": 9.03}, "band_edges_from_the_vacuum_eV": {"r²SCAN+rVV10": {"highest_filled": -8.97, "lowest_empty": -2.04}, "HSE06-D3(BJ)": {"highest_filled": -10.04, "lowest_empty": -1.01}}, "dipole_e_Å": 0.01, "positions_Å": "La27 4.07 2.27 14.47; F65 6.55 1.16 13.26; F75 4.26 2.13 12.07; F83 3.93 4.47 13.26; F84 1.91 1.52 13.26; F85 4.13 0.00 13.67; F86 2.06 3.58 15.10; F87 6.19 3.58 14.66; F98 5.65 0.96 15.67; F99 2.54 0.83 15.67"}, {"state": "the surface with 1 NH₃ on its La atom", "formula": "La₂₇NH₃F₈₁", "bonded_neighbours_Å": {"La27": "9 F at 2.41 to 2.85, N109 2.65"}, "bonds_that_tie_it_to_the_surface_Å": {"La27": [2.41, 2.44, 2.45, 2.49, 2.51, 2.51, 2.54, 2.72, 2.85]}, "ligands'_bonds_to_metal_atoms_Å": ["NH₃: N109–La27 2.65"], "rise_from_its_starting_place_Å": 0.06, "bader_charges_e": {"La27": 2.38, "N109": -1.13, "sum over the ligands": 0.07}, "gap_eV": {"r²SCAN+rVV10": 6.18, "HSE06-D3(BJ)": 7.82}, "dipole_e_Å": 0.32}, {"state": "the surface with 2 NH₃ on its La atom", "formula": "La₂₇N₂H₆F₈₁", "other_starts_relaxed_by_dft_lie_higher_by_eV": [0.46], "bonded_neighbours_Å": {"La27": "8 F at 2.39 to 2.96, N113 2.76, N109 2.77"}, "bonds_that_tie_it_to_the_surface_Å": {"La27": [2.39, 2.44, 2.45, 2.48, 2.54, 2.54, 2.57, 2.96]}, "ligands'_bonds_to_metal_atoms_Å": ["NH₃: N109–La27 2.77", "NH₃: N113–La27 2.76"], "rise_from_its_starting_place_Å": 0.17, "bader_charges_e": {"La27": 2.36, "N109": -1.13, "N113": -1.14, "sum over the ligands": 0.1}, "gap_eV": {"r²SCAN+rVV10": 5.89, "HSE06-D3(BJ)": 7.21}, "band_edges_from_the_vacuum_eV": {"r²SCAN+rVV10": {"highest_filled": -7.19, "lowest_empty": -1.31}, "HSE06-D3(BJ)": {"highest_filled": -7.99, "lowest_empty": -0.78}}, "dipole_e_Å": 0.6, "positions_Å": "La27 4.18 2.37 14.64; F65 2.14 3.67 15.21; F75 4.34 2.27 12.10; F83 4.00 4.59 13.41; F84 2.06 1.65 13.37; F85 4.02 0.09 13.96; F87 6.25 3.67 14.64; F92 5.96 1.06 15.69; F98 6.49 1.14 13.26; N109 3.57 0.90 16.90; H110 3.69 -0.10 16.73; H111 2.65 1.03 17.32; H112 4.29 1.15 17.56; N113 4.70 3.52 17.10; H114 4.06 3.34 17.86; H115 4.67 4.52 16.92; H116 5.63 3.27 17.41"}, {"state": "NH₃", "formula": "NH₃", "bader_charges_e": {"N1": -1.05}}, {"state": "the surface without its La atom and 3 F", "formula": "La₂₆F₇₈", "other_starts_relaxed_by_dft_lie_higher_by_eV": [0.05, 0.15], "bonded_neighbours_Å": {"F82": "La15 2.37, La26 2.47, La14 2.67", "F73": "La25 2.37, La26 2.58, La24 2.66", "F81": "La5 2.45, La24 2.46, La22 2.61", "F94": "La7 2.43, La19 2.55, La25 2.61", "F84": "La19 2.33, La22 2.37", "F83": "La7 2.31, La14 2.42", "F95": "La14 2.32, La15 2.37", "La15": "8 F at 2.37 to 2.96"}, "gap_eV": {"r²SCAN+rVV10": 6.39, "HSE06-D3(BJ)": 8.53}, "dipole_e_Å": 0.2, "positions_Å": "La15 0.14 2.26 14.46; F73 4.30 2.24 11.92; F81 4.04 4.77 13.41; F82 2.01 1.29 13.35; F83 4.10 -0.75 15.29; F84 -5.83 3.83 15.07; F94 6.53 1.07 13.49; F95 1.17 0.60 15.81"}, {"state": "LaF₃(NH₃)₂", "formula": "LaN₂H₆F₃", "other_starts_relaxed_by_dft_lie_higher_by_eV": [0.09], "bonded_neighbours_Å": {"La1": "F2 2.15, F4 2.15, F3 2.20, N9 2.74, N5 2.74"}, "bader_charges_e": {"La1": 2.24, "F2": -0.78, "F3": -0.8, "F4": -0.78, "N5": -1.13, "N9": -1.13}, "homo_lumo_gap_eV": {"r²SCAN+rVV10": 6.68, "HSE06-D3(BJ)": 7.49}, "positions_Å": "La1 8.63 7.89 8.38; F2 7.39 7.43 6.69; F3 9.74 9.79 8.41; F4 8.81 6.55 10.04; N5 11.13 7.45 7.36; H6 11.77 6.87 7.91; H7 11.42 8.41 7.48; H8 11.28 7.20 6.39; N9 7.08 9.77 9.62; H10 6.89 9.67 10.61; H11 6.22 10.10 9.19; H12 7.77 10.50 9.52"}, {"state": "LaF₃", "formula": "LaF₃", "bonded_neighbours_Å": {"La1": "F2 2.10, F3 2.10, F4 2.10"}, "bader_charges_e": {"La1": 2.24, "F4": -0.75}}]}, "run_times": ["r²SCAN+rVV10 relaxation in our DFT code, with the learned potential PET-MAD choosing the steps, 11 runs (104 to 116 atoms): 36 to 473 s each on 16 vCPUs (AMD EPYC, Intel Xeon).", "r²SCAN+rVV10 single point in our DFT code, with a search for lower electronic states, 11 runs (104 to 116 atoms): 54 to 190 s each on 16 vCPUs (AMD EPYC, Intel Xeon).", "search for low forms with the learned potential PET-MAD and D3(BJ), 7 runs (104 to 116 atoms): 1,548 to 6,558 s each on 16 vCPUs (AMD EPYC, Intel Xeon).", "search for low forms with the learned potential PET-MAD and D3(BJ) (108 atoms): 1,878 s on 32 vCPUs (AMD EPYC).", "rev-vdW-DF2 single point in our DFT code, with a search for lower electronic states, 5 runs (104 to 116 atoms): 42 to 76 s each on 16 vCPUs (AMD EPYC).", "RPBE single point in our DFT code, with a search for lower electronic states, 5 runs (104 to 116 atoms): 34 to 172 s each on 16 vCPUs (AMD EPYC, Intel Xeon).", "HSE06-D3(BJ) single point in our DFT code, with a search for lower electronic states, 2 runs (104 to 108 atoms): 15 to 16 s each on one H100.", "ωB97M-V single point in our DFT code, with a search for lower electronic states, 3 runs (104 to 108 atoms): 33 to 36 s each on one H200.", "HSE06-D3(BJ) single point in our DFT code, with a search for lower electronic states, 2 runs (112 to 116 atoms): 347 to 369 s each on 16 vCPUs (AMD EPYC).", "ωB97M-V single point in our DFT code, with a search for lower electronic states, 2 runs (112 to 116 atoms): 1,568 to 2,815 s each on 16 vCPUs (AMD EPYC, Intel Xeon).", "search for a molecule's low forms with the learned potential OrbMol-v2, 3 runs (4 to 12 atoms): 17 to 22 s each on 8 vCPUs (AMD EPYC).", "r²SCAN+rVV10 relaxation of a molecule in our DFT code, with the learned potential OrbMol-v2 choosing the steps, 4 runs (4 to 12 atoms): 15 to 82 s each on 16 vCPUs (AMD EPYC, Intel Xeon).", "r²SCAN+rVV10 single point of a molecule in our DFT code, with a search for lower electronic states, 4 runs (4 to 12 atoms): 30 to 180 s each on 8 vCPUs (AMD EPYC, Intel Xeon).", "rev-vdW-DF2 single point of a molecule in our DFT code, with a search for lower electronic states, 3 runs (4 to 12 atoms): 22 to 109 s each on 8 vCPUs (AMD EPYC, Intel Xeon).", "RPBE single point of a molecule in our DFT code, with a search for lower electronic states, 3 runs (4 to 12 atoms): 12 to 68 s each on 8 vCPUs (AMD EPYC, Intel Xeon).", "HSE06-D3(BJ) single point of a molecule in our DFT code, with a search for lower electronic states, 2 runs (4 atoms): 23 to 27 s each on 8 vCPUs (AMD EPYC).", "ωB97M-V single point of a molecule in our DFT code, with a search for lower electronic states, 2 runs (4 atoms): 68 to 84 s each on 8 vCPUs (AMD EPYC).", "HSE06-D3(BJ) single point of a molecule in our DFT code, with a search for lower electronic states (12 atoms): 47 s on 16 vCPUs (AMD EPYC).", "ωB97M-V single point of a molecule in our DFT code, with a search for lower electronic states (12 atoms): 163 s on 16 vCPUs (AMD EPYC).", "HSE06-D3(BJ) single point in our DFT code, with a search for lower electronic states (104 atoms): 16 s on one H200.", "r²SCAN+rVV10 single point of the bulk crystal in our DFT code, with a search for lower electronic states (24 atoms): 11 s on 16 vCPUs (AMD EPYC).", "rev-vdW-DF2 single point of the bulk crystal in our DFT code, with a search for lower electronic states (24 atoms): 9 s on 16 vCPUs (AMD EPYC).", "RPBE single point of the bulk crystal in our DFT code, with a search for lower electronic states (24 atoms): 9 s on 16 vCPUs (AMD EPYC).", "HSE06-D3(BJ) single point of the bulk crystal in our DFT code, with a search for lower electronic states (24 atoms): 364 s on 16 vCPUs (AMD EPYC).", "ωB97M-V single point of the bulk crystal in our DFT code, with a search for lower electronic states (24 atoms): 36 s on one H200."]}